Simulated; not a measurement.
{"step": "Ti(Cp)* + H* → Ti* + CpH*", "abbreviations": {"CpH": "cyclopentadiene, C5H6", "Cp": "cyclopentadienyl, C5H5"}, "face": "Al₃Ti(110)", "about": "Part of a network of reactions for the thermal atomic layer deposition of Al3Ti on itself. The slab was cut from the crystal at rev-vdW-DF2's lattice (a = 3.833, c = 8.610 Å), and is 8.1 Å thick, with its lowest 57% of atoms held and Al outermost. In rev-vdW-DF2 it had the lowest surface energy of 23 endings of 9 low-index faces that aren't polar, each in its smallest cell, at chemical potentials midway between those of the film's equilibria with its two neighbouring solids. In rev-vdW-DF2's tests of this slab with Cl, CO and an adatom, a finer k-mesh than the energies' moved an energy of adsorption by up to 0.03 eV (1.9%), a wider cell (where the site was the same) by 0.007 eV (0.5%), and more held layers by 0.07 eV (4.5%), where the percentages are of those energies' mean size.", "method": "Plane-wave PAW DFT in our DFT code. rev-vdW-DF2 made the structures and vibrations, from starts that learned potentials proposed, and r²SCAN+rVV10, optB88-vdW and RPBE are single points on those structures. optB88-vdW is close kin to rev-vdW-DF2, so their agreement shows little, and RPBE has no dispersion, so it binds large fragments too weakly. A star marks what is adsorbed. Each fragment is alone in its cell on a clean face, where a film that grows is crowded and rough. Energies are electronic, with no zero-point energy unless they say so. The slab is Al66Ti18, with its lowest 48 atoms held, in a cell of 1.40 nm² by 27.5 Å, with a dipole correction. Its k-mesh is 2×2 shifted for structures and 3×3 shifted for energies, which are extrapolated from a Gaussian smearing of 0.2 eV. Each energy had a search for lower electronic states. rev-vdW-DF2's also tested for a magnet, and the other methods have spin only where it found one. Wavenumbers are with the slab held still, so by the reduced mass the stretch of a bond to one of its atoms is too low, by up to about half where that atom is much the lighter. Reactants and products are each at their lowest found, and apart, from runs that aren't among those timed here. Atoms count as bonded within 1.22 times the sum of their covalent radii plus 0.1 Å, and hollows of different stacking aren't told apart.", "search": "The learned potential PET-MAD began 64 scans, and refined the lowest. Another learned potential climbed from 32 copies of the lowest tops. DFT tried 2 of the lowest paths, and a lower one may exist. Moves between sites and conformers are taken to be faster than the step. One calculator jumped between all these structures, which is the likely cause of any warning on its trajectory's energy.", "known_errors": ["Against 15 barriers of small molecules on Ru, Rh, Ir and NiAl, derived from measurements (three are those of functionals that match molecular beams, one of them RPBE), the mean absolute error was 0.41 eV (46% of the mean size) in rev-vdW-DF2, 0.50 (55%) in r²SCAN+rVV10, 0.35 (39%) in optB88-vdW and 0.16 (18%) in RPBE. On average rev-vdW-DF2 put the 7 from the gas 0.56 eV (77%) too low, the 5 splittings on the surface 0.29 eV (31%) too low and the 3 recombinations 0.28 eV (22%) too high. In rev-vdW-DF2, 29 differences between them of over 0.2 eV (0.87 on average) were 58% off, and 86% had the right sign. So rev-vdW-DF2 missed our pass mark (0.2 eV and 25%, with differences under 50% off and 85% right in sign). RPBE met it. Trends between faces are barely tested. No measured case had a halogen, a precursor or a large ligand, or was on Mo or a silicide.", "In all 26 whole reactions that were checked against tabulated enthalpies (of metal halides, carbonyls and RuO₄), all four methods put the way from the gaseous precursor to the film too far uphill, by a mean 1.6 to 1.9 eV a molecule (47% to 57% of the mean size). Their spread doesn't show this error, and how it's shared among the steps is unknown.", "A random 162 steps were searched again on PET-MAD alone, about three times as hard and from another seed. In rev-vdW-DF2 its top was over 0.1 eV lower (about 14% of a typical barrier) in 24, and that much higher in 11. Only 10 of the lower ones were converged saddles that lead to the products, and those were at most 0.5 eV lower.", "As a test of the program alone, VASP made r²SCAN+rVV10 single points on the same structures for 1099 steps of smaller fragments without spin. Its barriers differed from our DFT code's by a mean 0.004 eV (0.6% of their mean size), and by at most 0.03."], "outcome": "The top is a saddle that was converged on DFT's forces, with a negative curvature along its mode. DFT relaxations from its two sides gave the structures before and after it. Those could stop at 0.05 eV/Å, so either may be a shelf and no true minimum. It's the highest point of a path of several stages, not all of which DFT followed.", "top_above_the_reactants_eV": {"rev-vdW-DF2": 2.85, "r²SCAN+rVV10": 3.07, "optB88-vdW": 2.76, "RPBE": 2.78, "range": "0.31 eV, 11% of their mean size (0.31 eV without RPBE)"}, "reaction_energy_eV": {"rev-vdW-DF2": 2.15, "r²SCAN+rVV10": 2.37, "optB88-vdW": 2.1, "RPBE": 2.18, "range": "0.27 eV, 12% of their mean size (0.27 eV without RPBE)", "signs": "agree"}, "rates": {"about": "By transition-state theory, at kT/h over the highest in free energy of the top and the two sides, with no tunnelling, diffusion or count of equivalent paths. Where two fragments meet, a constant is per site, and is to be multiplied by both coverages. The adsorbate's atoms vibrate harmonically on a rigid slab, with imaginary modes and those under 50 cm⁻¹ raised to that, which understates the entropy of what is loosely bound.", "°C": [200, 300, 400], "forward": {"rev-vdW-DF2_zero_point_change_to_the_top_eV": 0.05, "rev-vdW-DF2_prefactor_over_the_top_at_300_°C_per_s": "1.5e+12", "log10_rate_constant_per_s": {"rev-vdW-DF2": [-18.7, -13.3, -9.5], "r²SCAN+rVV10": [-21.1, -15.3, -11.2], "optB88-vdW": [-17.8, -12.5, -8.9], "RPBE": [-18.0, -12.7, -9.0], "range": [3.3, 2.8, 2.3], "range_without_RPBE": [3.3, 2.8, 2.3]}}, "backward": {"rev-vdW-DF2_zero_point_change_to_the_top_eV": -0.03, "rev-vdW-DF2_prefactor_over_the_top_at_300_°C_per_s": "2.2e+12", "log10_rate_constant_per_s": {"rev-vdW-DF2": [5.2, 6.5, 7.3], "r²SCAN+rVV10": [5.2, 6.5, 7.3], "optB88-vdW": [5.5, 6.7, 7.6], "RPBE": [6.3, 7.3, 8.1], "range": [1.1, 0.8, 0.8], "range_without_RPBE": [0.3, 0.2, 0.3]}}}, "in_rev-vdW-DF2": {"apart": {"Ti(Cp)*": "Ti to 5 Al", "H*": "H to 2 Al and 1 Ti", "Ti*": "Ti to 4 Al and 1 Ti", "CpH*": "C to 1 Al (×2)"}, "along_the_path": {"before": {"eV_against_the_top_on_the_structures_mesh": -1.35, "parting_Ti1–C4_Å": 2.12, "forming_C10–H12_Å": 1.11, "bonded": "Ti to 5 Al and 1 Ti; C to 1 Al (×2)"}, "top": {"eV_against_the_top_on_the_structures_mesh": 0.0, "parting_Ti1–C4_Å": 3.92, "forming_C10–H12_Å": 1.11, "bonded": "Ti to 5 Al and 1 Ti; C to 1 Al (×2)"}, "after": {"eV_against_the_top_on_the_structures_mesh": -0.17, "parting_Ti1–C4_Å": 4.84, "forming_C10–H12_Å": 1.11, "bonded": "Ti to 5 Al; C to 1 Al (×2)"}}, "at_the_top": {"bonds_to_the_slab_Å": {"Ti1–Al(s)": [2.6, 2.61, 2.62, 3.13, 3.15], "Ti1–Ti(s)": [2.91], "C6–Al(s)": [2.04], "C8–Al(s)": [2.04]}, "own_bonds_Å": {"C2–C4": 1.35, "C4–C6": 1.48, "C6–C8": 1.56, "C2–C10": 1.51, "C8–C10": 1.56}, "bader_charge_e": -0.81, "bader_charges_e": {"Ti1": 0.52, "C2": -0.07, "C4": -0.07, "C6": -0.56, "C8": -0.6, "C10": 0.03}, "work_function_eV": {"clean": 4.3, "with_it": 4.09}, "d_band_centre_of_the_bonded_atoms_when_clean_eV": 1.23, "moment_of_the_cell_μB": 1.21, "largest_move_of_a_slab_atom_Å": 0.26, "wavenumbers_cm-1": "10i 58 69 127 152 189 196 215 334 396 529 669 697 764 841 876 891 901 934 980 1005 1019 1076 1112 1194 1221 1250 1308 1408 1562 2776 2893 2930 2941 3029 3086", "structure_Å": "Ti1 0.00 0.00 1.09; C2 -3.92 0.43 3.40; H3 -3.65 -0.41 4.04; C4 -3.09 1.43 3.02; H5 -2.05 1.53 3.35; C6 -3.74 2.39 2.10; H7 -3.55 3.45 2.34; C8 -5.25 1.99 2.11; H9 -5.80 2.71 2.74; C10 -5.28 0.59 2.77; H11 -6.11 0.49 3.50; H12 -5.45 -0.23 2.03; Ti(s) -1.78 -0.02 -1.21; Al(s) 0.86 -0.02 -1.36; Al(s) 2.13 -2.08 0.06; Al(s) -0.45 2.30 -0.06; Al(s) -0.50 -2.32 0.00; Al(s) 2.12 2.05 0.04; Al(s) -3.13 2.14 0.16; Al(s) -6.02 2.08 0.23"}}, "run_times": ["a search for a fragment's poses with the learned potential PET-MAD (95 atoms): 511 s on 16 vCPUs (AMD EPYC).", "a search for a step's saddles with the learned potential PET-MAD (96 atoms): 3,561 s on 16 vCPUs (AMD EPYC).", "rev-vdW-DF2 search for a saddle and its ends in our DFT code, with the learned potential PET-MAD choosing the steps, 2 runs (96 atoms): 1,169 to 1,290 s each on 16 vCPUs (AMD EPYC).", "rev-vdW-DF2 relaxation of a slab in our DFT code (84 atoms): 22 s on 16 vCPUs (AMD EPYC).", "rev-vdW-DF2 single point on a slab in our DFT code, with a search for lower electronic states, 3 runs (84 to 96 atoms): 15 to 592 s each on 16 vCPUs (AMD EPYC).", "r²SCAN+rVV10 single point on a slab in our DFT code, with a search for lower electronic states, 2 runs (84 to 96 atoms): 85 to 1,088 s each on 16 vCPUs (AMD EPYC).", "optB88-vdW single point on a slab in our DFT code, with a search for lower electronic states, 2 runs (84 to 96 atoms): 29 to 583 s each on 16 vCPUs (AMD EPYC, Intel Xeon).", "RPBE single point on a slab in our DFT code, with a search for lower electronic states, 2 runs (84 to 96 atoms): 21 to 195 s each on 16 vCPUs (AMD EPYC, Intel Xeon).", "searches for saddles and their ends with a learned potential, and not DFT (96 atoms): 26 s on one shared H100.", "rev-vdW-DF2 force constants of an adsorbate by finite differences in our DFT code, 2 runs (96 atoms): 742 to 766 s each on 16 vCPUs (AMD EPYC)."]}